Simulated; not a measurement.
{"material": "amorphous SiO₂/largely crystalline HfO₂ with an oxide layer of 75% Zr and 25% Mg", "family": "dipole layers between amorphous silica and largely crystalline hafnia", "design": {"dopant": "Mg", "codopant": "Zr", "share": 75}, "added_cations_1e14_per_cm2": {"Mg": 1.81, "Zr": 5.44}, "method": "Learned potentials made this structure. NEP89 quenched the two films, and PET-MAD relaxed them, and then, with every mass set to 25 u, melted the middle of the stack at 5000 K, held it at 3200 K for 4.5 ps, cooled it to 1400 K in 9 ps and then to 100 K, and relaxed it. r²SCAN at 500 eV (PAW, Γ point, dipole correction) then relaxed it for up to 12 steps, towards 0.12 eV/Å. Atoms tagged 0 stayed where the potentials put them, and those tagged 2 moved as one body. The undoped stacks' and crystalline oxides' values were calculated beforehand in the DFT code, with the same PAW files. A threshold shift is the vacuum step of a blank, which is the same stack with a layer of HfO₂, less this stack's.", "check_against_measurements": "This method missed its check: for six elements, differences between mean shifts were 0.32 V off, where 0.25 was allowed and predicting no change gives 0.44. That supports a large change's direction, and not its size. The other quantities are unchecked. No measured shift was compared for Zr.", "limits": "There is no silicon channel, gate metal or fixed charge, and the layer was put at the interface by hand. The potentials have no explicit long-range electrostatics. PET-MAD's energies favour large dipoles more than r²SCAN's do, so it probably exaggerates differences between layers. The slab's free faces can set its gap. The melt's height is fixed by an assumed volume for each oxide, which the added thickness mostly repeats.", "note": "This is one small glass. Its step scatters from glass to glass by 0.6 to 1.2 V, depending on the layer, so only the mean of many is a prediction. A state's shares are as the DFT code divides it among the atoms, and another division would give other shares.", "zero_of_the_shifts": "The blank only adds HfO₂ to HfO₂, which should shift nothing, yet its vacuum step lies 0.26 ± 0.05 V from that of the stack with no layer, for an unknown cause. So the zero of these shifts is unsure by about that much, and those from the blank were mostly more negative than the measured ones. This layer's mean shift is negative from the blank and positive from the stack with no layer, so the calculation doesn't show which way it moves a threshold.", "threshold_shift_of_all_cells_V": {"mean": -0.092, "standard_error": 0.061, "cells": 128, "mean_from_the_stack_with_no_layer": 0.173}, "r2SCAN": {"vacuum_step_hafnia_less_silica_eV": -1.398, "slab_gap_eV": 4.192, "highest_filled_state_shares": {"O": 0.94, "Si": 0.0, "Hf": 0.02, "Zr": 0.04, "Mg": 0.0}, "lowest_empty_state_shares": {"O": 0.4, "Si": 0.0, "Hf": 0.57, "Zr": 0.02, "Mg": 0.0}, "threshold_shift_V": -0.122, "largest_force_left_eV_per_angstrom": 0.071, "dopants": {"Mg": {"effective_coordination_number": 3.83, "oxygen_bond_angstrom": 1.999, "share_of_its_oxygens_on_Si": 0.29, "share_of_its_oxygens_on_Hf": 0.71}, "Zr": {"effective_coordination_number": 4.36, "oxygen_bond_angstrom": 2.019, "share_of_its_oxygens_on_Si": 0.36, "share_of_its_oxygens_on_Hf": 0.45}}, "Si_O_Si_bridges": 41, "oxygens_on_one_Si": 14, "O_O_bonds": 0}, "structure_from_the_learned_potentials": {"cell_angstrom": [10.5, 10.5, 29.0], "elements": "O Si O Si O O O Si O O Si Si O O Si Si O Si O Si O O O O O O Si O O Si Si O Si O O O O O O O O O Si O Si Si Si Si O O O O O O O O Si Si O O O O Si Si O O Si O O O O Si O O Hf O Hf O O O O O O O Hf Hf O Hf O O O O O O O O O O O Hf O Hf O O O Hf Hf O Hf O Hf O O O O Hf O O O O O Hf Hf Hf O Hf O Hf O O O O O Hf Hf O Hf Hf Hf O Hf O Hf O Zr O O O O O Mg O Zr O O O O O Zr O O Zr O Mg Zr Zr", "tags": "1001101011100111000101100011100111001000000110010111100010001011001111101211211111111112221221112222222121112221222121212221111122212112222111221111111111111111111111", "positions_angstrom": [[3.85, 2.269, 11.445], [8.084, 5.656, 6.601], [2.458, 1.23, 7.798], [2.293, 2.079, 10.994], [4.044, 6.231, 10.007], [4.621, 7.228, 5.506], [2.218, 3.218, 9.849], [8.967, 0.831, 7.186], [3.974, 7.468, 12.412], [6.48, 8.573, 10.916], [1.766, 7.286, 16.202], [7.81, 8.662, 6.803], [7.625, 8.585, 8.436], [8.637, 6.549, 10.785], [3.152, 6.557, 11.384], [6.807, 9.418, 9.564], [8.011, 5.58, 8.23], [2.859, 3.557, 5.768], [8.404, 7.239, 6.274], [8.763, 6.253, 12.372], [5.014, 1.647, 7.244], [5.881, 9.06, 13.536], [8.927, 4.158, 10.119], [6.356, 9.006, 6.171], [0.539, 3.223, 7.966], [4.599, 8.04, 7.97], [5.458, 2.281, 11.246], [8.467, 4.606, 12.652], [7.708, 7.315, 12.99], [5.016, 5.669, 5.92], [3.93, 6.607, 8.396], [7.669, 0.179, 10.143], [1.251, 7.392, 9.236], [2.492, 5.377, 12.352], [9.648, 1.973, 6.237], [4.716, 5.544, 7.498], [1.731, 0.765, 10.169], [10.43, 6.488, 8.954], [6.643, 5.344, 5.836], [5.637, 10.237, 8.76], [2.336, 6.854, 8.154], [2.965, 3.714, 7.38], [6.07, 1.26, 8.391], [6.485, 3.544, 11.518], [7.05, 8.708, 12.449], [10.417, 3.417, 6.447], [4.815, 8.59, 6.44], [8.649, 0.426, 11.401], [9.85, 0.458, 8.48], [10.083, 10.325, 10.985], [3.128, 0.464, 13.77], [1.39, 2.277, 12.291], [1.801, 7.245, 10.744], [3.967, 4.629, 5.174], [7.546, 1.38, 7.744], [0.984, 8.976, 9.046], [4.044, 2.453, 16.377], [3.644, 0.997, 6.656], [3.87, 9.921, 6.225], [9.304, 4.615, 6.217], [2.688, 2.753, 15.55], [1.226, 3.705, 5.465], [9.065, 5.694, 9.462], [8.114, 3.543, 11.397], [8.76, 9.914, 6.398], [3.258, 1.998, 5.409], [0.441, 10.402, 9.602], [1.374, 8.833, 16.26], [5.769, 2.153, 9.672], [8.686, 2.04, 11.7], [0.376, 3.756, 14.336], [2.073, 2.758, 8.332], [4.999, 3.745, 16.535], [3.235, 9.141, 22.005], [5.084, 3.793, 18.659], [8.444, 5.238, 19.907], [1.483, 8.027, 22.29], [2.364, 7.113, 17.74], [1.443, 10.494, 19.86], [8.536, 2.494, 20.175], [6.83, 10.33, 17.934], [3.568, 2.158, 17.958], [5.068, 10.434, 19.788], [6.739, 5.018, 18.08], [3.297, 0.934, 19.673], [3.166, 6.368, 19.631], [10.244, 4.939, 18.162], [10.234, 0.114, 23.393], [8.482, 4.211, 23.819], [4.981, 4.211, 23.826], [4.909, 2.452, 20.196], [8.485, 1.406, 23.768], [1.485, 9.465, 23.817], [4.766, 7.751, 19.665], [6.826, 7.724, 18.09], [1.47, 7.791, 20.061], [10.232, 9.141, 22.004], [8.482, 9.463, 23.819], [4.983, 6.654, 23.769], [3.234, 5.361, 23.395], [10.23, 1.364, 21.808], [3.235, 0.11, 23.396], [1.48, 6.655, 23.762], [0.497, 6.357, 15.728], [1.479, 1.407, 23.765], [10.216, 1.047, 19.736], [10.16, 6.373, 19.684], [5.022, 5.291, 20.023], [6.733, 0.112, 23.395], [3.236, 3.891, 22.004], [8.481, 2.776, 22.293], [8.46, 10.447, 19.929], [6.729, 3.892, 22.006], [3.235, 1.364, 21.813], [4.984, 9.462, 23.822], [8.552, 3.659, 18.488], [6.728, 6.615, 21.813], [10.372, 2.472, 18.4], [6.731, 9.143, 22.003], [1.703, 2.508, 20.154], [10.233, 6.614, 21.809], [8.482, 8.027, 22.293], [6.732, 5.36, 23.397], [1.338, 9.047, 18.318], [10.007, 7.652, 18.088], [8.434, 9.027, 18.404], [8.574, 9.068, 16.202], [5.15, 9.091, 18.016], [1.486, 4.213, 23.819], [3.234, 6.614, 21.811], [4.986, 1.405, 23.771], [8.791, 2.712, 16.612], [8.484, 6.652, 23.763], [1.22, 5.531, 13.877], [6.74, 6.409, 19.645], [10.234, 3.889, 22.004], [4.983, 8.024, 22.294], [1.485, 2.776, 22.292], [10.234, 5.361, 23.392], [3.231, 4.734, 18.348], [6.74, 1.073, 19.705], [5.854, 1.168, 12.352], [4.982, 2.774, 22.296], [6.732, 1.366, 21.811], [1.421, 3.829, 18.653], [5.611, 6.039, 14.724], [10.22, 6.449, 13.015], [3.21, 9.861, 18.225], [4.749, 8.695, 16.084], [2.7, 6.732, 14.952], [6.376, 5.112, 16.141], [1.402, 5.248, 20.066], [1.596, 1.749, 14.188], [4.944, 1.273, 15.751], [8.28, 5.24, 15.57], [10.114, 10.311, 18.003], [8.13, 9.925, 12.575], [7.903, 1.65, 14.558], [8.861, 0.563, 15.921], [8.449, 7.77, 20.149], [6.748, 2.537, 18.379], [4.58, 7.506, 14.402], [0.044, 0.889, 14.991], [9.214, 7.046, 16.164], [5.036, 0.394, 13.994], [8.875, 3.507, 14.821]]}, "structure_after_r2SCAN": {"cell_angstrom": [10.5, 10.5, 29.0], "elements": "O Si O Si O O O Si O O Si Si O O Si Si O Si O Si O O O O O O Si O O Si Si O Si O O O O O O O O O Si O Si Si Si Si O O O O O O O O Si Si O O O O Si Si O O Si O O O O Si O O Hf O Hf O O O O O O O Hf Hf O Hf O O O O O O O O O O O Hf O Hf O O O Hf Hf O Hf O Hf O O O O Hf O O O O O Hf Hf Hf O Hf O Hf O O O O O Hf Hf O Hf Hf Hf O Hf O Hf O Zr O O O O O Mg O Zr O O O O O Zr O O Zr O Mg Zr Zr", "tags": "1001101011100111000101100011100111001000000110010111100010001011001111101211211111111112221221112222222121112221222121212221111122212112222111221111111111111111111111", "positions_angstrom": [[3.864, 2.239, 11.425], [8.084, 5.656, 6.601], [2.458, 1.23, 7.798], [2.319, 2.067, 10.964], [4.066, 6.222, 9.991], [4.621, 7.228, 5.506], [2.233, 3.226, 9.842], [8.967, 0.831, 7.186], [3.952, 7.581, 12.306], [6.575, 8.559, 10.908], [1.787, 7.483, 16.046], [7.81, 8.662, 6.803], [7.625, 8.585, 8.436], [8.639, 6.565, 10.756], [3.168, 6.567, 11.344], [6.826, 9.432, 9.563], [8.011, 5.58, 8.23], [2.859, 3.557, 5.768], [8.404, 7.239, 6.274], [8.839, 6.272, 12.331], [5.014, 1.647, 7.244], [5.958, 9.094, 13.443], [8.928, 4.168, 10.101], [6.356, 9.006, 6.171], [0.539, 3.223, 7.966], [4.599, 8.04, 7.97], [5.48, 2.233, 11.287], [8.471, 4.641, 12.615], [7.872, 7.383, 12.998], [5.016, 5.669, 5.92], [3.93, 6.607, 8.396], [7.69, 0.192, 10.135], [1.247, 7.392, 9.227], [2.597, 5.384, 12.342], [9.648, 1.973, 6.237], [4.716, 5.544, 7.498], [1.76, 0.758, 10.138], [10.43, 6.488, 8.954], [6.643, 5.344, 5.836], [5.637, 10.237, 8.76], [2.336, 6.854, 8.154], [2.965, 3.714, 7.38], [6.07, 1.26, 8.391], [6.489, 3.528, 11.54], [7.157, 8.742, 12.431], [10.417, 3.417, 6.447], [4.815, 8.59, 6.44], [8.685, 0.461, 11.374], [9.85, 0.458, 8.48], [10.116, 10.347, 10.972], [3.177, 0.507, 13.815], [1.385, 2.288, 12.236], [1.798, 7.215, 10.726], [3.967, 4.629, 5.174], [7.546, 1.38, 7.744], [0.984, 8.976, 9.046], [4.05, 2.743, 16.218], [3.644, 0.997, 6.656], [3.87, 9.921, 6.225], [9.304, 4.615, 6.217], [2.745, 3.019, 15.316], [1.226, 3.705, 5.465], [9.069, 5.699, 9.45], [8.109, 3.556, 11.375], [8.76, 9.914, 6.398], [3.258, 1.998, 5.409], [0.457, 10.409, 9.584], [1.402, 9.034, 16.05], [5.796, 2.121, 9.702], [8.72, 2.071, 11.652], [0.406, 3.83, 14.282], [2.073, 2.758, 8.332], [4.992, 4.038, 16.373], [3.254, 9.407, 21.799], [5.1, 4.093, 18.493], [8.461, 5.497, 19.696], [1.502, 8.293, 22.084], [2.398, 7.391, 17.579], [1.46, 10.757, 19.643], [8.559, 2.751, 19.959], [6.917, 10.626, 17.694], [3.494, 2.488, 17.782], [5.108, 10.725, 19.507], [6.739, 5.314, 17.894], [3.301, 1.212, 19.47], [3.189, 6.65, 19.456], [10.286, 5.19, 17.969], [10.253, 0.38, 23.187], [8.501, 4.478, 23.613], [5.0, 4.477, 23.621], [4.918, 2.715, 19.992], [8.504, 1.672, 23.562], [1.504, 9.732, 23.611], [4.771, 8.047, 19.462], [6.796, 8.026, 17.909], [1.489, 8.067, 19.866], [10.252, 9.408, 21.798], [8.501, 9.73, 23.613], [5.002, 6.92, 23.564], [3.254, 5.627, 23.189], [10.249, 1.63, 21.602], [3.254, 0.377, 23.19], [1.499, 6.922, 23.556], [0.53, 6.537, 15.585], [1.498, 1.673, 23.56], [10.229, 1.301, 19.535], [10.188, 6.609, 19.492], [5.049, 5.569, 19.869], [6.752, 0.378, 23.189], [3.255, 4.158, 21.798], [8.5, 3.042, 22.087], [8.478, 10.698, 19.739], [6.748, 4.159, 21.8], [3.254, 1.631, 21.607], [5.003, 9.729, 23.616], [8.593, 3.917, 18.274], [6.747, 6.881, 21.607], [10.43, 2.741, 18.23], [6.75, 9.409, 21.797], [1.747, 2.768, 19.966], [10.252, 6.88, 21.603], [8.501, 8.293, 22.087], [6.751, 5.627, 23.191], [1.366, 9.308, 18.11], [10.042, 7.892, 17.906], [8.457, 9.252, 18.229], [8.587, 9.193, 16.041], [5.19, 9.425, 17.802], [1.505, 4.48, 23.613], [3.253, 6.881, 21.606], [5.006, 1.672, 23.566], [8.804, 2.808, 16.498], [8.504, 6.919, 23.557], [1.31, 5.554, 13.851], [6.749, 6.68, 19.45], [10.253, 4.156, 21.798], [5.002, 8.291, 22.088], [1.504, 3.042, 22.086], [10.253, 5.628, 23.186], [3.268, 5.048, 18.164], [6.785, 1.36, 19.489], [5.843, 1.152, 12.426], [5.001, 3.041, 22.09], [6.751, 1.633, 21.606], [1.475, 4.088, 18.468], [5.672, 6.258, 14.552], [10.332, 6.396, 12.893], [3.228, 10.151, 17.998], [4.824, 9.168, 15.768], [2.771, 6.852, 14.892], [6.426, 5.311, 15.952], [1.434, 5.51, 19.881], [1.658, 1.801, 14.12], [4.993, 1.538, 15.741], [8.338, 5.353, 15.472], [10.116, 10.557, 17.8], [8.208, 9.976, 12.573], [7.948, 1.789, 14.416], [8.87, 0.69, 15.792], [8.465, 8.02, 19.948], [6.758, 2.843, 18.195], [4.58, 7.676, 14.231], [0.078, 1.0, 14.906], [9.237, 7.228, 15.971], [5.07, 0.382, 14.148], [8.914, 3.604, 14.706]]}, "run_times": ["melt and quench of 2 cells with the learned potential PET-MAD, 64 runs (166 atoms): 2,265 to 5,915 s each on 4 vCPUs (AMD EPYC, Intel Xeon).", "r²SCAN relaxation, 128 runs (166 atoms): 116 to 1,186 s each on 16 vCPUs (AMD EPYC, Intel Xeon).", "HSE06 single point, 4 runs (166 atoms): 663 to 795 s each on 16 vCPUs (AMD EPYC, Intel Xeon)."]}